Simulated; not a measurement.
{"formula": "C10H8N8Pt", "space_group": "C2/c", "property": "band gap", "method": {"name": "HSE06, without phonons or spin–orbit coupling, but for the values that name the coupling", "program": "dft", "known_error": ""}, "notes": ["HSE06's band edges were sought on its k-mesh, at points where the ground state's bands lie at or near their edges, and where its own levels pointed to a narrower gap. So a place that symmetry doesn't fix is usually taken from those bands, and is only rough.", "The change that spin–orbit coupling makes to the gap is from HSE06 made self-consistent with it.", "Coordinates of k are in the reciprocal axes of the conventional cell.", "The remaining notes are on the crystal's structure and ground state.", "r²SCAN makes azides too stable beside N₂. So an azide can seem stable though the real one would release energy by giving off N₂."], "structure": {"cell": {"a": 10.869, "b": 15.267, "c": 6.897, "beta": 95.57}, "sites": [["Pt", "4e", 0, 0.1063, 0.25], ["C", "8f", 0.0645, 0.0747, 0.7903], ["C", "8f", 0.1371, 0.1491, 0.8239], ["C", "8f", 0.1941, 0.4431, 0.0561], ["C", "8f", 0.2303, 0.0152, 0.4051], ["C", "8f", 0.241, 0.36, 0.0986], ["N", "8f", 0.0633, 0.3284, 0.4972], ["N", "8f", 0.0888, 0.2645, 0.422], ["N", "8f", 0.1126, 0.0064, 0.3294], ["N", "8f", 0.1239, 0.1991, 0.3464], ["H", "8f", 0.0987, 0.2134, 0.7891], ["H", "8f", 0.0995, 0.4521, -0.0047], ["H", "8f", 0.1828, 0.3028, 0.074], ["H", "8f", 0.2377, 0.4184, 0.5683]], "relaxed_in": "r²SCAN+rVV10", "starting_structure": "a measured one from the Crystallography Open Database"}, "values": {"band_gap_eV": 2.87, "gap_type": "indirect, but nearly direct", "valence_top_at": "zone-boundary point k = (0, 1, 0.5)", "conduction_bottom_at": "near k = (0.08, 0, 0.28)", "least_direct_gap_eV": 2.89, "least_direct_gap_at": "near k = (0.58, 0, 0.36)", "band_gap_with_spin_orbit_eV": 2.8, "least_direct_gap_with_spin_orbit_eV": 2.82}, "ground_state": {"method": "r²SCAN+rVV10", "program": "dft", "energy_above_hull_meV_per_atom": 316, "band_gap_eV": 2.05, "band_gap_with_spin_orbit_eV": 1.98, "magnetic_order": "none"}, "run_times": {"this_property": ["HSE06 single point with band energies (54 atoms, 24 k-points, bands at 5 k-points): 67 s on 32 vCPUs (Intel Xeon).", "HSE06 single point with band energies (54 atoms, 8 k-points, bands at 3 k-points): 54 s on 16 vCPUs (Intel Xeon).", "HSE06+SOC single point with band energies (54 atoms, 8 k-points, bands at 3 k-points): 3.5 min on 32 vCPUs (Intel Xeon).", "Together these used 2.7 vCPU-hours."]}}